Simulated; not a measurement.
{"material": "Pm-3m TaIr₃(111) on P6₃/mmc Cr₂AlC(0001)", "family": "joints between two conductors", "design": {"substrate": "Cr2AlC", "film": "TaIr3", "fit": 1}, "method": "One abrupt interface between two stoichiometric slabs in vacuum, at 0 K, with the film strained to the substrate. Indices are on the axes of each space group's standard setting. Each crystal was relaxed beforehand in r²SCAN+rVV10 in VASP. The learned potential PET-MAD ranked its faces and endings, and with D3 chose the arrangement, and but for magnetic metals and some other magnets set the film's thinning and inner displacements and each slab's far face, which DFT holds as they are. r²SCAN+rVV10 in our DFT code (PAW, 480 eV, dipole correction) relaxed up to 6 Å on each side of the interface, and the same atoms of each slab alone, for up to three pairs of endings. The values are those of the pair with the highest work of separation less the cost of its two cuts, which is the potential's less what the bare slabs gain in DFT.", "check_against_measurements": {"summary": "The works were compared with published values for 30 pairs. The 6 pairs of solid elements, whose values rest on estimated surface energies, were 0.27 J/m² off (root mean square), but the 24 of a metal on a carbide, nitride or boride, mostly measured as liquid drops and then raised by 28% (the median by which the solid metals' calculated surface energies exceed their liquids' measured surface tensions), were 1.3 J/m² too high on average, and their differences hardly beat predicting none (1.15 against 1.26 J/m²). The work functions of 41 faces, nearly all of elements, were 0.31 eV off, and 0.11 eV too low on average. Works between other compounds, and the distance, are unchecked. About a fifth of the library was added after this comparison: most of its magnets, ordered alloys and semimetals, every crystal of over 24 atoms, and those with Pr, Nd or a noble gas.", "properties": {"work of separation": {"bar": "missed, with an error in a change of 1.18 J/m², against a bar of 0.45 and 1.44 for predicting no change", "least_change_taken_as_resolved": "1.45 J/m²"}, "contact potential": {"bar": "missed, with an error in a change of 0.41 eV, against a bar of 0.30 and 0.82 for predicting no change", "least_change_taken_as_resolved": "0.45 eV"}}}, "warnings": ["Cr₂AlC is taken to have no magnetic order, and so has no spin here, whether or not r²SCAN would give it a moment.", "Nothing tests how far the two crystals would react in time, or whether this interface could be grown. Other faces, endings or oxygen contents can give very different values."], "substrate": {"formula": "Cr2AlC", "space_group": "P6_3/mmc", "lattice_lengths_A": [2.824, 2.824, 12.603], "face": "(0001)", "cells_in_the_ending": 1, "outer_planes_before_relaxing": "Cr, C at 1.1 Å, Cr at 2.1 Å", "on_the_relaxed_bare_face": "each element's outermost atom lies at a depth of 0.0 Å for Cr, 1.0 Å for C and 4.2 Å for Al", "bare_work_function_eV": 4.72}, "film": {"formula": "TaIr3", "space_group": "Pm-3m", "lattice_lengths_A": [3.886, 3.886, 3.886], "face": "(111)", "cells_in_the_ending": 1, "outer_planes_before_relaxing": "TaIr₃, TaIr₃ at 2.2 Å", "on_the_relaxed_bare_face": "each element's outermost atom lies at a depth of 0.0 Å for Ir and 0.0 Å for Ta", "note": "The lattice lengths are the unstrained crystal's, and the bare levels the strained film's.", "bare_work_function_eV": 5.33}, "fit": "1 cell of TaIr₃(111) on 4 of Cr₂AlC(0001), with [01-1] along [11-20], in 27.6 Å² and 56 atoms; the film is strained by +2.8% and +2.8% in the plane and −1.0% along its normal", "values": {"work_of_separation_J_per_m2": 6.39, "shortest_distance_across_A": 2.61, "contact_potential_eV": 0.61}, "standard_errors": {}, "definitions": {"work_of_separation_J_per_m2": "The energy to part the interface into two relaxed slabs, with the film still strained.", "shortest_distance_across_A": "The shortest distance between an atom of the substrate and one of the film.", "contact_potential_eV": "The film's work function less the substrate's, on the bare faces that join."}, "search": ["the learned potential PET-MAD, with D3's dispersion, relaxed 32 placings of 2 pairs of endings, and has a work of separation of 6.53 J/m² for this one", "Cr₂AlC ends, before relaxing and in one cell of its face, in Cr, C at 1.1 Å, Cr at 2.1 Å", "TaIr₃ ends, before relaxing and in one cell of its face, in TaIr₃, TaIr₃ at 2.2 Å"], "other_endings": ["in the same DFT with Cr₂AlC ending in Al, Cr at 2.1 Å, which ranks 0.61 J/m² behind: contact potential +0.83 eV and work of separation 5.75 J/m², with a bare work function of 4.49 eV for Cr₂AlC and Ir–Al nearest across (its joined cell's furthest atom, of Ta, moved 0.20 Å)"], "bonding": "shortest distance across 2.61 Å (Ir–Cr, the film's atom first); contacts within 1.17 times their covalent radii and 0.7 Å of both atoms' shortest: Ir–Cr 32.6 per nm² at 2.61–2.67 Å, Ta–Cr 10.9 per nm² at 2.77 Å", "structure": {"cell_A": [[5.648, 0.0, 0.0], [-2.824, 4.892, 0.0], [0.0, 0.0, 38.4]], "symbols": "Al Cr C Cr Al Cr C Cr Al Cr C Cr Al Cr C Cr Al Cr C Cr Al Cr C Cr Al Cr C Cr Al Cr C Cr Ta Ir Ir Ir Ta Ir Ir Ir Ta Ir Ir Ir Ta Ir Ir Ir Ta Ir Ir Ir Ta Ir Ir Ir", "substrate_atoms": 32, "positions_from_the_learned_potential_A": [[-0.0, 1.64, 7.28], [1.41, 0.82, 9.45], [-0.0, 0.0, 10.51], [0.0, 1.63, 11.59], [1.41, 0.82, 13.69], [0.0, 1.65, 15.8], [2.82, 4.89, 16.83], [1.4, 0.8, 17.92], [-1.42, 4.08, 7.28], [-0.0, 3.26, 9.45], [-1.41, 2.45, 10.51], [-1.41, 4.08, 11.59], [-0.0, 3.26, 13.69], [-1.4, 4.06, 15.79], [-1.41, 2.44, 16.87], [-0.0, 3.26, 18.0], [2.82, 1.64, 7.28], [4.24, 0.82, 9.45], [2.82, 0.0, 10.51], [2.83, 1.63, 11.59], [4.23, 0.82, 13.69], [2.82, 1.63, 15.81], [-0.0, 4.89, 16.87], [4.25, 0.8, 17.92], [1.41, 4.08, 7.28], [2.82, 3.26, 9.45], [1.41, 2.45, 10.51], [1.41, 4.08, 11.59], [2.82, 3.26, 13.69], [1.4, 4.06, 15.79], [1.41, 2.45, 16.87], [2.83, 3.28, 17.93], [2.82, 4.89, 31.06], [-0.0, 4.85, 31.12], [-1.39, 2.46, 31.12], [1.38, 2.46, 31.12], [-0.01, 3.26, 29.02], [2.82, 3.26, 28.95], [1.4, 0.81, 28.96], [4.24, 0.81, 28.96], [2.82, 1.63, 26.72], [-0.0, 1.63, 26.72], [1.41, 4.07, 26.72], [-1.42, 4.07, 26.73], [2.82, 4.89, 24.55], [-0.0, 4.89, 24.51], [4.23, 2.44, 24.51], [1.41, 2.44, 24.51], [-0.01, 3.26, 22.26], [2.82, 3.26, 22.3], [1.41, 0.81, 22.3], [4.23, 0.81, 22.29], [2.82, 1.63, 20.17], [-0.0, 1.61, 20.04], [1.42, 4.08, 20.04], [-1.43, 4.08, 20.04]], "relaxed_positions_A": [[-0.0, 1.64, 7.28], [1.41, 0.82, 9.45], [-0.0, 0.0, 10.51], [0.0, 1.63, 11.59], [1.42, 0.82, 13.67], [0.0, 1.66, 15.78], [2.83, 4.89, 16.79], [1.38, 0.8, 17.89], [-1.42, 4.08, 7.28], [-0.0, 3.26, 9.45], [-1.41, 2.45, 10.51], [-1.41, 4.08, 11.59], [0.0, 3.26, 13.67], [-1.38, 4.06, 15.79], [-1.42, 2.44, 16.85], [-0.0, 3.26, 17.96], [2.82, 1.64, 7.28], [4.24, 0.82, 9.45], [2.82, 0.0, 10.51], [2.83, 1.63, 11.59], [4.23, 0.82, 13.68], [2.83, 1.63, 15.8], [0.0, 4.9, 16.85], [4.26, 0.8, 17.89], [1.41, 4.08, 7.28], [2.82, 3.26, 9.45], [1.41, 2.45, 10.51], [1.41, 4.08, 11.59], [2.82, 3.26, 13.67], [1.39, 4.06, 15.78], [1.42, 2.44, 16.85], [2.82, 3.29, 17.89], [2.83, 4.89, 31.01], [0.0, 4.85, 31.06], [-1.38, 2.46, 31.06], [1.39, 2.46, 31.07], [-0.0, 3.26, 28.96], [2.82, 3.26, 28.9], [1.41, 0.81, 28.9], [4.24, 0.81, 28.9], [2.83, 1.63, 26.67], [0.0, 1.63, 26.67], [1.41, 4.07, 26.67], [-1.41, 4.07, 26.67], [2.82, 4.89, 24.49], [0.0, 4.89, 24.46], [4.24, 2.44, 24.46], [1.41, 2.44, 24.46], [-0.0, 3.26, 22.24], [2.82, 3.27, 22.24], [1.41, 0.81, 22.24], [4.24, 0.81, 22.24], [2.82, 1.63, 20.1], [-0.0, 1.64, 20.01], [1.4, 4.07, 20.01], [-1.4, 4.07, 20.02]], "largest_force_eV_per_A": 0.056}, "run_times": ["structure search with the learned potential PET-MAD and D3 (56 atoms): 105 s on 16 vCPUs (Intel Xeon).", "r²SCAN+rVV10 relaxation of a slab in our DFT code, 5 runs (24 to 56 atoms): 51 to 370 s each on 16 vCPUs (AMD EPYC, Intel Xeon).", "r²SCAN+rVV10 single point of a slab in our DFT code, 5 runs (24 to 56 atoms): 52 to 217 s each on 16 vCPUs (Intel Xeon)."]}